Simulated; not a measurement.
{"step": "Al(Me-amd)Cl* → Al(Me-amd)* + Cl*", "abbreviations": {"Me-amd": "N,N'-dimethylacetamidinate, C4H9N2"}, "face": "RuAl(100)", "about": "Part of a network of reactions for the thermal atomic layer deposition of RuAl on itself. The slab was cut from the crystal at rev-vdW-DF2's lattice (a = 2.993 Å), and is 8.8 Å thick, with its lowest 57% of atoms held and Al outermost. In rev-vdW-DF2 it had the lowest surface energy of 8 endings of 5 low-index faces that aren't polar, each in its smallest cell, at chemical potentials midway between those of the film's equilibria with its two neighbouring solids. In rev-vdW-DF2's tests of this slab with Cl, CO and an adatom, a finer k-mesh than the energies' moved an energy of adsorption by up to 0.02 eV (0.9%), a wider cell (where the site was the same) by 0.02 eV (0.9%), and more held layers by 0.02 eV (1.2%), where the percentages are of those energies' mean size.", "method": "Plane-wave PAW DFT in our DFT code. rev-vdW-DF2 made the structures and vibrations, from starts that learned potentials proposed, and r²SCAN+rVV10, optB88-vdW and RPBE are single points on those structures. optB88-vdW is close kin to rev-vdW-DF2, so their agreement shows little, and RPBE has no dispersion, so it binds large fragments too weakly. A star marks what is adsorbed. Each fragment is alone in its cell on a clean face, where a film that grows is crowded and rough. Energies are electronic, with no zero-point energy unless they say so. The slab is Al48Ru36, with its lowest 48 atoms held, in a cell of 1.07 nm² by 27.5 Å, with a dipole correction. Its k-mesh is 2×2 shifted for structures and 3×3 for energies, which are extrapolated from a Gaussian smearing of 0.2 eV. Each energy had a search for lower electronic states. rev-vdW-DF2's also tested for a magnet, and the other methods have spin only where it found one. Wavenumbers are with the slab held still, so by the reduced mass the stretch of a bond to one of its atoms is too low, by up to about half where that atom is much the lighter. Reactants and products are each at their lowest found, and apart, from runs that aren't among those timed here. Atoms count as bonded within 1.22 times the sum of their covalent radii plus 0.1 Å, and hollows of different stacking aren't told apart.", "search": "The learned potential PET-MAD began 18 scans and 40 guesses with the bonds half made, and refined the lowest, which it also tried at 24 other places. Another learned potential climbed from 32 copies of the lowest tops. DFT tried 2 of the lowest paths, and a lower one may exist. Moves between sites and conformers are taken to be faster than the step. One calculator jumped between all these structures, which is the likely cause of any warning on its trajectory's energy.", "known_errors": ["Against 15 barriers of small molecules on Ru, Rh, Ir and NiAl, derived from measurements (three are those of functionals that match molecular beams, one of them RPBE), the mean absolute error was 0.41 eV (46% of the mean size) in rev-vdW-DF2, 0.50 (55%) in r²SCAN+rVV10, 0.35 (39%) in optB88-vdW and 0.16 (18%) in RPBE. On average rev-vdW-DF2 put the 7 from the gas 0.56 eV (77%) too low, the 5 splittings on the surface 0.29 eV (31%) too low and the 3 recombinations 0.28 eV (22%) too high. In rev-vdW-DF2, 29 differences between them of over 0.2 eV (0.87 on average) were 58% off, and 86% had the right sign. So rev-vdW-DF2 missed our pass mark (0.2 eV and 25%, with differences under 50% off and 85% right in sign). RPBE met it. Trends between faces are barely tested. No measured case had a halogen, a precursor or a large ligand, or was on Mo or a silicide.", "In all 26 whole reactions that were checked against tabulated enthalpies (of metal halides, carbonyls and RuO₄), all four methods put the way from the gaseous precursor to the film too far uphill, by a mean 1.6 to 1.9 eV a molecule (47% to 57% of the mean size). Their spread doesn't show this error, and how it's shared among the steps is unknown.", "A random 162 steps were searched again on PET-MAD alone, about three times as hard and from another seed. In rev-vdW-DF2 its top was over 0.1 eV lower (about 14% of a typical barrier) in 24, and that much higher in 11. Only 10 of the lower ones were converged saddles that lead to the products, and those were at most 0.5 eV lower.", "As a test of the program alone, VASP made r²SCAN+rVV10 single points on the same structures for 1099 steps of smaller fragments without spin. Its barriers differed from our DFT code's by a mean 0.004 eV (0.6% of their mean size), and by at most 0.03."], "outcome": "The top is a saddle that was converged on DFT's forces, with a negative curvature along its mode. DFT relaxations from its two sides gave the structures before and after it. Those could stop at 0.05 eV/Å, so either may be a shelf and no true minimum.", "top_above_the_reactants_eV": {"rev-vdW-DF2": 0.44, "r²SCAN+rVV10": 0.39, "optB88-vdW": 0.59, "RPBE": 0.51, "range": "0.20 eV, 41% of their mean size (0.20 eV without RPBE)"}, "reaction_energy_eV": {"rev-vdW-DF2": 0.21, "r²SCAN+rVV10": 0.4, "optB88-vdW": 0.21, "RPBE": 0.25, "range": "0.19 eV, 71% of their mean size (0.19 eV without RPBE)", "signs": "agree"}, "rates": {"about": "By transition-state theory, at kT/h over the highest in free energy of the top and the two sides, with no tunnelling, diffusion or count of equivalent paths. Where two fragments meet, a constant is per site, and is to be multiplied by both coverages. The adsorbate's atoms vibrate harmonically on a rigid slab, with imaginary modes and those under 50 cm⁻¹ raised to that, which understates the entropy of what is loosely bound.", "°C": [200, 300, 400], "forward": {"rev-vdW-DF2_zero_point_change_to_the_top_eV": -0.01, "rev-vdW-DF2_prefactor_over_the_top_at_300_°C_per_s": "1.9e+13", "log10_rate_constant_per_s": {"rev-vdW-DF2": [8.6, 9.5, 10.1], "r²SCAN+rVV10": [9.1, 9.9, 10.4], "optB88-vdW": [7.0, 8.2, 9.0], "RPBE": [7.8, 8.9, 9.6], "range": [2.1, 1.7, 1.4], "range_without_RPBE": [2.1, 1.7, 1.4]}}, "backward": {"rev-vdW-DF2_zero_point_change_to_the_top_eV": 0.02, "rev-vdW-DF2_prefactor_over_the_top_at_300_°C_per_s": "8.1e+12", "log10_rate_constant_per_s": {"rev-vdW-DF2": [10.2, 10.7, 11.0], "r²SCAN+rVV10": [12.7, 12.7, 12.8], "optB88-vdW": [8.6, 9.4, 10.0], "RPBE": [9.9, 10.4, 10.8], "range": [4.1, 3.3, 2.8], "range_without_RPBE": [4.1, 3.3, 2.8]}}}, "in_rev-vdW-DF2": {"apart": {"Al(Me-amd)Cl*": "Al to 3 Al; N to 1 Al (×2); C to 1 Al", "Al(Me-amd)*": "Al to 3 Al; N to 1 Al (×2); C to 1 Al", "Cl*": "Cl to 1 Al"}, "along_the_path": {"before": {"eV_against_the_top_on_the_structures_mesh": -0.24, "parting_Al1–Cl17_Å": 2.5, "bonded": "Al to 4 Al and 1 Ru; N to 1 Al (×2); Cl to 1 Al"}, "top": {"eV_against_the_top_on_the_structures_mesh": 0.0, "parting_Al1–Cl17_Å": 3.43, "bonded": "Al to 4 Al and 1 Ru; N to 1 Al (×2); Cl to 2 Al"}, "after": {"eV_against_the_top_on_the_structures_mesh": -0.34, "parting_Al1–Cl17_Å": 4.74, "bonded": "Al to 4 Al and 1 Ru; N to 1 Al (×2); Cl to 1 Al"}}, "at_the_top": {"bonds_to_the_slab_Å": {"Al1–Al(s)": [2.62, 2.78, 2.87, 2.9], "Al1–Ru(s)": [2.79], "N6–Al(s)": [2.13], "N12–Al(s)": [2.18], "Cl17–Al(s)": [2.46, 2.66]}, "own_bonds_Å": {"Al1–N6": 2.07, "C2–N6": 1.47, "Al1–C7": 2.49, "N6–C7": 1.36, "C7–C8": 1.49, "Al1–N12": 2.1, "C7–N12": 1.37, "N12–C13": 1.47}, "bader_charge_e": -1.25, "bader_charges_e": {"Al1": 0.88, "C2": 0.31, "N6": -1.47, "C7": 0.84, "C8": 0.02, "N12": -1.44, "C13": 0.3, "Cl17": -0.87}, "work_function_eV": {"clean": 3.36, "with_it": 3.08}, "d_band_centre_of_the_bonded_atoms_when_clean_eV": -1.24, "largest_move_of_a_slab_atom_Å": 0.27, "wavenumbers_cm-1": "50i 71 74 95 111 132 160 181 182 187 201 218 235 244 246 274 324 349 355 513 536 554 765 918 978 1016 1087 1096 1113 1132 1144 1325 1338 1350 1399 1404 1422 1427 1434 1441 1442 1450 2877 2906 2911 2974 2979 2999 3003 3029 3046", "structure_Å": "Al1 0.00 0.00 1.79; C2 -0.81 2.94 2.92; H3 -0.58 4.00 2.71; H4 -1.83 2.74 2.59; H5 -0.76 2.77 4.01; N6 0.09 2.03 2.20; C7 1.37 1.90 2.66; C8 1.95 2.75 3.73; H9 1.57 3.78 3.67; H10 3.05 2.78 3.65; H11 1.70 2.35 4.73; N12 1.92 0.71 2.26; C13 3.07 0.21 3.03; H14 3.27 -0.82 2.71; H15 2.86 0.19 4.11; H16 3.97 0.82 2.84; Cl17 1.69 -2.96 2.21; Ru(s) 0.22 -0.01 -1.00; Al(s) -0.17 2.20 0.09; Al(s) 2.33 0.49 0.13; Al(s) -1.97 -0.45 0.13; Al(s) 0.68 -2.21 0.09; Al(s) 3.06 -3.68 0.05"}}, "run_times": ["a search for a fragment's poses with the learned potential PET-MAD (101 atoms): 667 s on 16 vCPUs (AMD EPYC).", "a search for a step's saddles with the learned potential PET-MAD (101 atoms): 716 s on 16 vCPUs (Intel Xeon).", "rev-vdW-DF2 search for a saddle and its ends in our DFT code, with the learned potential PET-MAD choosing the steps (101 atoms): 683 s on 16 vCPUs (AMD EPYC).", "rev-vdW-DF2 relaxation of a slab in our DFT code (84 atoms): 28 s on 16 vCPUs (AMD EPYC).", "rev-vdW-DF2 single point on a slab in our DFT code, with a search for lower electronic states, 3 runs (84 to 101 atoms): 16 to 261 s each on 16 vCPUs (AMD EPYC).", "r²SCAN+rVV10 single point on a slab in our DFT code, with a search for lower electronic states, 2 runs (84 to 101 atoms): 105 to 114 s each on 16 vCPUs (AMD EPYC).", "optB88-vdW single point on a slab in our DFT code, with a search for lower electronic states, 2 runs (84 to 101 atoms): 30 to 60 s each on 16 vCPUs (AMD EPYC).", "RPBE single point on a slab in our DFT code, with a search for lower electronic states, 2 runs (84 to 101 atoms): 25 to 112 s each on 16 vCPUs (AMD EPYC, Intel Xeon).", "searches for saddles and their ends with a learned potential, and not DFT (101 atoms): 8 s on one shared H100.", "rev-vdW-DF2 force constants of an adsorbate by finite differences in our DFT code, 3 runs (101 atoms): 759 to 1,510 s each on 16 vCPUs (AMD EPYC, Intel Xeon)."]}